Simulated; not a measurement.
{"property": "adsorption energy", "adsorbate": "H2O", "adsorbate_name": "water", "adsorbate_formula": "H2O", "surface": "bare amorphous InGaZnO₄", "series": ["Adsorption of the hydrides of C, N, O and F on bare amorphous InGaZnO₄, changing the element", "Adsorption of water and the alcohols, ROH, on bare amorphous InGaZnO₄, changing the group R", "Adsorption of OHx on bare amorphous InGaZnO₄, changing the number of H", "Adsorption of oxidants on bare amorphous InGaZnO₄, changing the oxidant"], "definition": "The energy of the slab with one adsorbate, less those of the relaxed clean slab and the free adsorbate, so that a negative one means binding. It has no zero-point, thermal or spin–orbit term.", "method": "Plane-wave PAW DFT, with a dipole correction and Gaussian smearing of 0.01 eV, extrapolated to none. r²SCAN+rVV10 relaxed the slabs at a cutoff of 570 eV with the Γ point. rev-vdW-DF2, RPBE-D3, HSE06-D3 and ωB97M-V are self-consistent single points on those structures, at 510 eV (570 for ωB97M-V). D3 is the dftd3 library's, with zero damping for RPBE and Becke–Johnson damping for HSE06. The free adsorbate is in a box, at Γ. The DFT code's cutoffs are the middle of a smooth edge, and its single points have its search for lower electronic states. The slab's runs have no spin, and that with the adsorbate was tested for a magnetic state.", "slab": "The slab was cut from a glass that the learned potential PET-MAD-S 1.6 quenched from the melt, and that r²SCAN+rVV10 relaxed to zero stress. Its lower part is held, and carries three split water molecules. That potential placed the water, and annealed the slab, and r²SCAN+rVV10 then chose among several forms. Its cell has 51 O, 12 Zn, 12 In, 12 Ga and 6 H, and one adsorbate on one side, which is 0.86 per nm².", "search": "The learned potential PET-MAD with D3 proposed poses from 80 starts and 24 further moves, and a second search proposed other sites for a product. DFT took a few steps in 13 trials, and went on to relax 6. The search was for the whole molecule, and didn't look for its reactions, whose products may lie much lower. Starts were put in contact, so a barrier may lie between the gas and a structure here.", "known_errors": "Against 25 measured energies of small molecules on bare MgO, TiO₂ and ZnO, r²SCAN+rVV10 passed our check. It missed them by 0.12 eV on average (20% of their mean), always binding too strongly, and changes between like cases by 0.08 eV (23%). The other methods' errors in the energies were 9% in rev-vdW-DF2, 17% in RPBE-D3, 24% in HSE06-D3 and 19% in ωB97M-V. None of those faces was a glass, so this case counts as unchecked. In 76 adsorptions of molecules on silicon and, less often, its oxide and nitride, mostly weak ones, the mean differences from our values corrected to CCSD(T) were 8% (0.05 eV) for r²SCAN+rVV10, 10% for rev-vdW-DF2, 12% for ωB97M-V, 15% for RPBE-D3 and 17% for HSE06-D3. In 70 random cases, two searches that were at least as thorough as this one differed by over 0.05 eV in five (by up to 1.2 eV, or about 50%), and in a sixth only one of them found a minimum with the molecule whole. So a lower structure is missed in a few per cent or more. In 25 cases, 1.3 to 2 times the area moved the energy by 0.02 eV on average (1%), and 0.19 at most. In 27 cases on nine crystalline faces, a slab half as thick again moved it by 0.01 eV on average (1%) and 0.08 at most, but on rutile TiO₂(110) the thickness moved it by up to 0.3 eV (12%). ", "notes": ["This is one patch of 1.2 nm² of one glass, whose sites differ from each other and from other patches'."], "adsorption_energy_eV": {"r²SCAN+rVV10": -1.45, "rev-vdW-DF2": -1.26, "RPBE-D3": -1.18, "HSE06-D3": -1.36, "ωB97M-V": -1.38}, "agreement": "The 5 functionals agree on the sign. They span 0.27 eV, or 19% of r²SCAN+rVV10's value.", "lower_product_from_another_start": {"about": "So in r²SCAN+rVV10 the whole adsorbate is at best metastable. The barrier to this wasn't calculated and may be high, and other products may lie lower.", "binding": "It is split into OH (bonded to the surface's Ga and In) and H (bonded to the surface's O). Within the adsorbate 1 O–H bond opened. Within the slab 1 In–O bond opened and 2 In–O and 1 Zn–O bonds formed.", "energy_from_the_same_zero_eV": {"r²SCAN+rVV10": -1.55, "rev-vdW-DF2": -1.12, "RPBE-D3": -0.78, "HSE06-D3": -1.26, "ωB97M-V": -1.48}}, "log10_of_the_desorption_rate_per_s": {"about": "Only an estimate, which takes the binding energy for the barrier. Its prefactor of 1e15 per second is assumed, and could be off by two or three powers of ten. Each 0.1 eV of error in the energy is about another, and r²SCAN+rVV10 mostly binds too strongly, so the true rate is probably higher, and may lie outside the range. A reaction may come first.", "150 °C": {"r²SCAN+rVV10": -2, "range_over_the_functionals": [-2, 1]}, "300 °C": {"r²SCAN+rVV10": 2, "range_over_the_functionals": [2, 5]}}, "in_r²SCAN+rVV10": {"geometry": {"about": "A bond here is a distance within 0.4 Å of the sum of two covalent radii, or 0.3 Å with H.", "binding": "Its O is bonded to 1 Zn of the surface. It donates 1 hydrogen bond.", "bonds_to_the_surface": {"adsorbate O (which had bonds to 2 H) to surface Zn (which had bonds to 3 O)": {"ang": [2.03], "bond_index_ICOBI": [0.2]}}, "hydrogen_bonds_ang": [{"adsorbate O–H···O": 1.55}], "height_of_its_lowest_O_over_the_outermost_O_ang": 0.14, "its_most_changed_bonds_free_and_adsorbed_ang": {"O–H": [[0.96, 1.034], [0.96, 0.962]]}, "angles_free_and_adsorbed_deg": {"at its bonded O": [[104.4], [108.0]]}, "largest_move_in_the_slab_but_for_H_ang": {"O": 0.34}, "shortest_distance_to_its_periodic_images_ang": 9.52}, "parts_of_the_energy_eV": {"straining_the_slab": 0.31, "straining_the_adsorbate": 0.14, "joining_the_two_in_those_shapes": -1.9}, "rVV10's_term_within_the_whole_eV": -0.1, "bader_charges_e": {"net_on_the_adsorbate's_atoms": 0.02, "at_its_closest_bonds_before_and_after": {"adsorbate O (which had bonds to 2 H)": [-1.14, -1.23], "surface Zn (which had bonds to 3 O)": [1.28, 1.33]}}, "dipole_of_the_free_adsorbate_debye": 1.84, "shift_of_the_vacuum_level_on_adsorption_eV": -0.61, "vibrations": {"about": "Harmonic and unscaled. The slab is fixed but for atoms bonded to the adsorbate (unless 6.5 or more times as heavy as their partner), so some modes are partly the slab's. The zero-point change is with all of it fixed. The adsorbed list has only modes with over 12% of their kinetic energy on the adsorbate. Modes against the surface are rough, and those under 100 cm⁻¹ aren't listed.", "free_per_cm": [3914, 3808, 1639], "adsorbed_per_cm": [3829, 2474, 1635, 1094, 697, 414, 374, 232, 221, 129, 110], "change_of_zero_point_energy_on_adsorption_eV": 0.09}, "other_relaxed_structures": [{"binding": "Its O is bonded to 1 Ga of the surface. It donates 1 hydrogen bond.", "closest_bonds": ["adsorbate O (which had bonds to 2 H) to surface Ga (which had bonds to 4 O), 2.15 Å"], "energy_from_the_same_zero_eV": -1.1}], "structure": {"about": "In Å, from the slab's nearest atom, with z along the outward normal.", "cell_ang": [[10.829, 0.0, 0.0], [0.318, 10.751, 0.0], [0.0, 0.0, 28.0]], "adsorbate": ["O 1.73 1.83 0.50", "H 1.56 2.35 1.29", "H 1.03 1.07 0.46"], "nearest_atoms_of_the_slab": ["O 0.00 0.00 0.00", "Zn 1.75 2.79 -1.28", "Ga -0.56 0.85 -1.56", "Ga 1.01 -1.25 -0.93", "O 3.05 1.51 -2.17", "O -0.11 2.58 -1.87", "O 2.84 -1.23 -0.52", "O 0.69 -0.31 -2.47", "Zn 4.01 0.01 -1.18", "O 2.07 4.63 -1.61"]}}, "orbital_levels_from_the_vacuum_eV": {"about": "A thin slab's edges differ from a thick crystal's, and may be those of either face. An empty level within 1.2 eV of the vacuum is left out.", "r²SCAN+rVV10": {"clean_slab_over_the_whole_zone": {"highest_filled": -7.22, "lowest_empty": -5.28}, "free_adsorbate": {"highest_filled": -7.59}, "with_the_adsorbate_on_the_mesh": {"highest_filled": -6.71, "lowest_empty": -4.67, "shares_of_those_on_the_adsorbate": [0.0, 0.01]}}, "HSE06": {"clean_slab_over_the_whole_zone": {"highest_filled": -8.01, "lowest_empty": -4.99}, "free_adsorbate": {"highest_filled": -8.68}, "with_the_adsorbate_on_the_mesh": {"highest_filled": -7.5, "lowest_empty": -4.37, "shares_of_those_on_the_adsorbate": [0.0, 0.01]}}}, "runs_below": "They are those on the slab with its adsorbate, and any that ran out of memory. The references' had like inputs, and are left out with their warnings. The first steps were stopped after six on purpose, which the DFT code can call a failure.", "run_times": ["search for poses with the learned potential PET-MAD-S 1.6.0 and D3 (96 atoms): 987 s on 16 vCPUs (AMD EPYC).", "r²SCAN+rVV10 first steps from several poses in the DFT code, 4 runs (96 atoms): 148 to 301 s each on 8 vCPUs (AMD EPYC).", "r²SCAN+rVV10 relaxation, 5 runs (96 atoms): 35 to 155 s each on 8 vCPUs (AMD EPYC).", "relaxations with a learned potential, and not DFT (96 atoms): 19 s on one shared H100.", "r²SCAN+rVV10 forces at displaced structures, for vibrations, in the DFT code (96 atoms): 577 s on 8 vCPUs (AMD EPYC).", "r²SCAN+rVV10 single point, 3 runs (96 atoms): 135 to 241 s each on 8 vCPUs (AMD EPYC).", "rev-vdW-DF2 and RPBE single points, 2 runs (96 atoms): 44 to 46 s each on 8 vCPUs (AMD EPYC).", "HSE06 single point, 2 runs (96 atoms): 12 to 13 s each on one H200.", "ωB97M-V single point, 2 runs (96 atoms): 16 to 21 s each on one H200."]}